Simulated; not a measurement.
{"formula": "BaSr3Ti4O12", "space_group": "I4mm", "property": "surface energy and band edges", "of": {"face": "(0 0 1)", "terminations": ["4 Ti, with 8 O at 0.11 Å beneath it as cut", "BaSr3O4, with 8 O at 1.94 Å beneath it as cut"]}, "method": {"name": "r²SCAN on a slab", "program": "dft"}, "notes": ["Those differ slightly, which adds to the error of any difference between the runs, and can by itself fail a check.", "The cut breaks 19.5 Sr–O (2.83 to 2.87 Å), 6.5 Ba–O (2.84 Å) and 6.5 Ti–O (1.86 Å) bonds per nm², for the two new faces together.", "The slab's two sides differ, so its energy and stress are their means, and any pair of numbers is in the order of the terminations.", "The slab is bare and stoichiometric. A learned potential (PET-OMat) chose its cut.", "The remaining notes are on the crystal's structure and ground state.", "The gap in r²SCAN is typically 20 to 30% too narrow, by our tests."], "caution": "Some of these results are doubtful; see the notes after them.", "values": {"mean_surface_energy_J_per_m2": null, "ionisation_energy_eV": null, "electron_affinity_eV": null}, "structure": {"cell": {"a": 7.844, "c": 7.927}, "sites": [["Ba", "2a", 0, 0, 0.0004], ["Sr", "2a", 0, 0, 0.4955], ["Sr", "4b", 0, 0.5, 0.4962], ["Ti", "8c", 0.2497, 0.2497, 0.744], ["O", "8c", 0.2472, 0.2472, 0.5089], ["O", "8d", 0.2512, 0, 0.2589], ["O", "8d", 0.2527, 0, 0.7565]], "relaxed_in": "r²SCAN", "starting_structure": "an ordered model of a disordered alloy, made by putting other elements into a structure from the Materials Project or the Crystallography Open Database and relaxing it with the learned potential PET-OMat", "slab": {"atoms": 100, "thickness_A": 19.8, "surface_cell": {"a": 7.84, "b": 7.84, "gamma": 90.0}}}, "ground_state": {"method": "r²SCAN", "program": "dft", "energy_above_hull_meV_per_atom": 5, "magnetic_order": "none"}, "notes_on_the_results": {"notes": ["As cut, the slab has an electric field inside, from a polar cut or from charge that passes between its sides, and it wasn't relaxed. Another termination of this face needn't have one. Such a field tilts a slab's levels, and makes its energy depend on its thickness. So its figures are unreliable, and none is given as a value."], "on_the_method": {"known_error": "None applies, since it gives no value."}}, "run_times": {"this_property": ["The learned potential PET-OMat, first guess at the structure, which DFT may not use (20 atoms): 9 s on 4 vCPUs (Intel Xeon).", "The learned potential PET-OMat, screening and relaxations of candidate slabs, 5 runs (at most 128 atoms): from 66 s (1 face) to 5.2 min (13 faces) on 16 vCPUs, summing to 11 min.", "r²SCAN single point, 16 runs: from 22 s (60 atoms, 9 k-points, cell with vacuum) to 2.6 min (60 atoms, 64 k-points, cell with vacuum) on 16 vCPUs (AMD EPYC), summing to 14 min.", "r²SCAN single point, 7 runs: from 12 s (20 atoms, 45 k-points) to 46 s (60 atoms, 4 k-points, cell with vacuum) on 4 vCPUs (AMD EPYC), summing to 3.1 min.", "r²SCAN relaxation in a fixed cell, 6 runs (9 k-points, cell with vacuum): from 40 s (60 atoms, 7 steps) to 1.8 min (100 atoms, 8 steps) on 16 vCPUs (AMD EPYC), summing to 6.5 min.", "r²SCAN single point with band energies, 3 runs (9 k-points, cell with vacuum): from 62 s (60 atoms, bands at 20 k-points) to 2.3 min (100 atoms, bands at 16 k-points) on 16 vCPUs (AMD EPYC), summing to 5.1 min.", "r²SCAN single point with band energies, 2 runs (20 atoms, bands at 1 k-point): 12 s (3×3×3 k-mesh) and 13 s (32 k-points) on 4 vCPUs (AMD EPYC).", "HSE06 single point (20 atoms, 32 k-points): 15 s on 16 vCPUs (AMD EPYC).", "HSE06 single point, 3 runs (4 k-points, cell with vacuum): from 7.0 min (40 atoms) to 16 min (60 atoms) on 16 vCPUs (AMD EPYC), summing to 36 min.", "r²SCAN single point, 2 runs (100 atoms, cell with vacuum): 2.5 min (9 k-points) and 5.3 min (49 k-points) on 16 vCPUs (AMD EPYC).", "Together these used 22 vCPU-hours.", "These runs were for 7 cuts of its faces together."]}}